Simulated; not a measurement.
{"formula": "Ti3Ni12Zn", "space_group": "P4/mmm", "property": "relaxed structure and formation energy", "method": {"name": "r²SCAN", "program": "dft", "known_error": "On magnetic metals in our tests, it missed measured formation enthalpies by 0.08 eV per atom and volumes by 2% on average. Its competing phases and elements may have used any of our builds. Put on one zero, their energies agreed within 0.13 meV per atom in nine of ten, but about one magnetic run in fifty ended in another state."}, "notes": ["A learned potential took the relaxation's first steps, and DFT finished it. No distortion of lower symmetry was looked for, except any that an order of spins or orbitals brings, so the crystal may be unstable against one.", "The hull is built from a list of measured and predicted phases of these elements, in the same method. Most of those were relaxed by a learned potential and then loosely by DFT, which in a few left the potential's cell as it was.", "In our tests the cohesive energies of 22 transition metals missed by 0.4 eV per atom on average, and a compound carries its elements' errors in proportion.", "The states at the Fermi level are averaged over about 0.1 eV.", "A label such as Ti1 counts that element's sites, in the structure's order.", "The formation energy is relative to ω-Ti (lower in r²SCAN than its usual form), ferromagnetic fcc Ni and hcp Zn.", "Our list of phases has no other structure of this formula, so none was compared.", "r²SCAN can give a metal moments that are too large, or that the real one lacks, and can choose the wrong order."], "caution": "Some of these results are doubtful; see the notes after them.", "values": {"formation_energy_eV_per_atom": -0.381, "energy_above_hull_meV_per_atom": 0, "cohesive_energy_eV_per_atom": 4.84, "band_gap_eV": 0.0, "states_at_fermi_level_per_eV_per_atom": 0.34, "unenhanced_sommerfeld_coefficient_mJ_per_K2_per_mol_of_atoms": 0.79, "density_g_per_cm3": 8.4, "volume_Å3_per_atom": 11.28, "magnetic_order": "ferromagnetic", "kind_of_order_is_decided_in_this_method": false, "net_moment_μB_per_formula_unit": 1.14, "dimensions_of_bonding": 3, "is_polar": false, "nearest_neighbours_Å": {"Ti–Ni": 2.49, "Ni–Ni": 2.5, "Ni–Zn": 2.5}, "neighbours": {"Ti1 and Ti2": "12 Ni at 2.49 to 2.56 Å [cuboctahedron]", "Ni1, Ni3 and Ni4": "8 Ni at 2.52 to 2.53 Å and 4 Ti at 2.52 to 2.56 Å [cuboctahedron]", "Ni2": "8 Ni at 2.50 Å and 4 Zn at 2.52 Å [cuboctahedron]", "Ni5": "2 Ti at 2.49 Å, 8 Ni (2 at 2.50, 4 at 2.52 and 2 at 2.53 Å) and 2 Zn at 2.50 Å [cuboctahedron]", "Zn": "12 Ni (8 at 2.50 and 4 at 2.52 Å) [cuboctahedron]"}, "shortest_distances_of_other_pairs_Å": {"Ti–Zn": 3.48, "Ti–Ti": 3.57, "Zn–Zn": 3.57}, "lowest_mixture_of_other_formulas": [{"formula": "Ti2Ni9Zn", "space_group": "P4/mmm", "share_of_atoms": 0.75, "formation_energy_eV_per_atom": -0.353, "structure_is_from": "Alexandria"}, {"formula": "TiNi3", "space_group": "P6_3/mmc", "share_of_atoms": 0.25, "formation_energy_eV_per_atom": -0.465, "structure_is_from": "the Materials Project"}], "energy_above_that_mixture_meV_per_atom": 0}, "structure": {"cell": {"a": 3.567, "c": 14.185}, "sites": [["Ti", "1a", 0, 0, 0], ["Ti", "2g", 0, 0, 0.2544], ["Ni", "1c", 0.5, 0.5, 0], ["Ni", "1d", 0.5, 0.5, 0.5], ["Ni", "2h", 0.5, 0.5, 0.2506], ["Ni", "4i", 0, 0.5, 0.1254], ["Ni", "4i", 0, 0.5, 0.3769], ["Zn", "1b", 0, 0, 0.5]], "relaxed_in": "r²SCAN", "before_relaxation": {"source": "a calculated one from the Alexandria database", "space_group": "P4/mmm", "cell": {"a": 3.602, "c": 14.388}, "sites": [["Ti", "1a", 0, 0, 0], ["Ti", "2g", 0, 0, 0.2542], ["Ni", "1c", 0.5, 0.5, 0], ["Ni", "1d", 0.5, 0.5, 0.5], ["Ni", "2h", 0.5, 0.5, 0.2498], ["Ni", "4i", 0, 0.5, 0.125], ["Ni", "4i", 0, 0.5, 0.3756], ["Zn", "1b", 0, 0, 0.5]]}}, "notes_on_the_results": {"notes": ["Another state ties with parallel spins, which are shown by convention.", "The relaxed crystal is itself among the listed phases, one from Alexandria.", "The magnetic order is undecided, since the lowest states are too close to rank with confidence."]}, "run_times": {"relaxation_and_ground_state": ["The learned potential PET-OMat, first guess at the structure, which DFT may not use (16 atoms): 8 s on 4 vCPUs (Intel Xeon).", "r²SCAN single point, 6 runs (16 atoms): from 9 s (256 k-points, light settings) to 71 s (256 k-points, spin-polarised, light settings) on 4 vCPUs, summing to 3.7 min.", "r²SCAN single point, 8 runs (spin-polarised): from 14 s (16 atoms, 256 k-points, light settings) to 1.9 min (32 atoms, 676 k-points) on 16 vCPUs (AMD EPYC), summing to 4.9 min.", "r²SCAN relaxation (16 atoms, 256 k-points, spin-polarised, 5 steps): 27 s on 16 vCPUs (AMD EPYC).", "r²SCAN single point, 6 runs (32 atoms, 128 k-points, spin-polarised, light settings): 2.3 to 15 min each on 16 vCPUs (AMD EPYC), summing to 34 min.", "r²SCAN single point with band energies (16 atoms, 1,352 k-points, bands at 141 k-points, spin-polarised): 57 s on 16 vCPUs (AMD EPYC).", "Together these used 11 vCPU-hours."]}}